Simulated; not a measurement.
{"formula": "C14H10N2O4S", "space_group": "P-1", "property": "band gap", "method": {"name": "HSE06, without phonons or spin–orbit coupling, but for the values that name the coupling", "program": "dft", "known_error": ""}, "values": {"band_gap_eV": 3.04, "gap_type": "direct", "valence_top_at": "Γ", "conduction_bottom_at": "Γ", "least_direct_gap_eV": 3.04, "band_gap_with_spin_orbit_eV": 3.04}, "structure": {"cell": {"a": 7.742, "b": 7.878, "c": 11.271, "alpha": 78.99, "beta": 88.65, "gamma": 68.62}, "sites": [["C", "2i", 0.0114, 0.1152, 0.3228], ["C", "2i", 0.1005, 0.2553, 0.5132], ["C", "2i", 0.0846, 0.7036, 0.5178], ["C", "2i", 0.1258, 0.775, 0.6127], ["C", "2i", 0.1955, 0.0782, 0.354], ["C", "2i", 0.1994, 0.4281, 0.1057], ["C", "2i", 0.2064, 0.6038, 0.0605], ["C", "2i", 0.2393, 0.1482, 0.4486], ["C", "2i", 0.2551, 0.2936, 0.0355], ["C", "2i", 0.2692, 0.6526, 0.9474], ["C", "2i", 0.3171, 0.3368, 0.9198], ["C", "2i", 0.3242, 0.5159, 0.8789], ["C", "2i", 0.3811, 0.2346, 0.8252], ["C", "2i", 0.425, 0.3479, 0.7322], ["H", "2i", 0.0236, 0.9428, 0.7485], ["H", "2i", 0.1356, 0.3052, 0.5888], ["H", "2i", 0.1507, 0.4006, 0.1953], ["H", "2i", 0.1946, 0.6208, 0.4682], ["H", "2i", 0.2494, 0.1574, 0.0691], ["H", "2i", 0.2749, 0.7889, 0.9175], ["H", "2i", 0.3041, 0.994, 0.3043], ["H", "2i", 0.3828, 0.1197, 0.4726], ["H", "2i", 0.3936, 0.0934, 0.8256], ["H", "2i", 0.4759, 0.3261, 0.6442], ["O", "2i", 0.0902, 0.7024, 0.2358], ["O", "2i", 0.1583, 0.8957, 0.0967], ["O", "2i", 0.3807, 0.8473, 0.7201], ["O", "2i", 0.4755, 0.6521, 0.5622], ["N", "2i", 0.1477, 0.7429, 0.1359], ["N", "2i", 0.3976, 0.5182, 0.7644], ["S", "2i", 0.3586, 0.7134, 0.6579]], "relaxed_in": "r²SCAN+rVV10", "starting_structure": "a measured one from the Crystallography Open Database"}, "ground_state": {"method": "r²SCAN+rVV10", "program": "dft", "energy_above_hull_meV_per_atom": 363, "band_gap_eV": 2.32, "magnetic_order": "none"}, "notes_on_the_results": {"notes": ["Spin–orbit coupling doesn't change the gap in r²SCAN on this structure, and so is taken not to change HSE06's.", "The remaining notes are on the crystal's structure and ground state.", "Its volume ends 7% smaller than in the measured structure from which it began. The calculation leaves out thermal and zero-point expansion."]}, "run_times": {"this_property": ["HSE06 single point with band energies (62 atoms, 18 k-points, bands at 7 k-points): 42 s on 32 vCPUs (Intel Xeon).", "r²SCAN single point, 2 runs (62 atoms): 15 s (18 k-points) and 33 s (75 k-points) on 16 vCPUs (Intel Xeon).", "r²SCAN single point with band energies, 2 runs (62 atoms, 18 k-points): 20 s (bands at 45 k-points) and 57 s (bands at 95 k-points) on 16 vCPUs (Intel Xeon).", "r²SCAN+SOC single point with band energies (62 atoms, 18 k-points, with a search for the band edges over many further k-points): 45 s on 16 vCPUs (Intel Xeon).", "Together these used 68 vCPU-minutes.", "Of these, the runs added for a study of the band edges with spin–orbit coupling (methods run: r²SCAN, r²SCAN+SOC) used 45 vCPU-minutes.", "A calculation may also rest on runs that weren't added for it."]}}